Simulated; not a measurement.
{"formula": "C11H15NO", "space_group": "P-1", "property": "relaxed structure and formation energy", "method": {"name": "r²SCAN+rVV10", "program": "dft", "known_error": "On molecular and organic crystals with hydrogen in our tests, none with a Hubbard U, it put 14 formation energies 0.1 eV per atom below their measured enthalpies, and made volumes 5% too small, on average. Its competing phases and elements may have used any of our builds. Put on one zero, their energies agreed within 0.13 meV per atom in nine of ten, but about one magnetic run in fifty ended in another state."}, "notes": ["The hull is built from a list of measured and predicted phases of these elements, in the same method. Most of those were relaxed by a learned potential and then loosely by DFT, which in a few left the potential's cell as it was.", "The formation energy leaves out zero-point energy, which matters with so much hydrogen, and in our tests those of compounds rich in N–H bonds lay 0.06 to 0.19 eV per atom below their measured enthalpies.", "The cohesive energy is relative to free atoms, and not to free molecules.", "An organic compound can lie far above the hull and still keep, since its bonds change only over high barriers.", "The groups are judged by their atoms' distances, and leave out bonds to metals.", "A label such as C1 counts that element's sites, in the structure's order.", "The formation energy is relative to graphite, H₂ molecules, O₂ molecules and N₂ molecules.", "Our list of phases has no other structure of this formula, so none was compared.", "In a crystal of molecules, the gap in r²SCAN+rVV10 was typically 35 to 45% narrower than by G₀W₀ in our tests."], "values": {"formation_energy_eV_per_atom": -0.177, "energy_above_hull_meV_per_atom": 106, "cohesive_energy_eV_per_atom": 4.73, "band_gap_eV": 4.16, "gap_is_direct": false, "least_direct_gap_eV": 4.23, "density_g_per_cm3": 1.24, "volume_Å3_per_atom": 8.48, "magnetic_order": "none", "covalent_groups_of_non_metals_per_formula_unit": {"C11H15NO": 1}, "dimensions_of_bonding": 0, "is_polar": false, "nearest_neighbours_Å": {"H–N": 1.02, "C–H": 1.08, "C–O": 1.24, "C–C": 1.39}, "neighbours": {"C1": "1 O at 1.24 Å, 1 N at 1.34 Å (O–C–N 122°) and 1 C at 1.52 Å", "C2 and C5": "3 H at 1.09 Å and 1 C at 1.52 to 1.53 Å", "C3": "2 H at 1.09 Å (107° apart), 1 N at 1.46 Å and 1 C at 1.50 Å (N–C–C 112°)", "C4": "1 H at 1.10 Å and 3 C (2 at 1.52 and 1 at 1.53 Å)", "C6": "3 C (1 at 1.39, 1 at 1.40 and 1 at 1.50 Å)", "C7, C8, C9, C10 and C11": "1 H at 1.08 to 1.09 Å and 2 C at 1.39 to 1.40 Å (C–C–C 120 to 121°)", "H1, H2, H3, H4, H5, H6, H7, H8, H9, H10, H11, H13, H14 and H15": "1 C at 1.08 to 1.10 Å", "H12": "1 N at 1.02 Å, facing 1 O at 1.83 Å (N–H···O 174°)", "O": "1 C at 1.24 Å", "N": "1 H at 1.02 Å and 2 C at 1.34 and 1.46 Å (C–N–C 122°)"}, "lowest_mixture_of_other_formulas": [{"formula": "CH4", "space_group": "I-43m", "share_of_atoms": 0.446, "formation_energy_eV_per_atom": -0.258, "structure_is_from": "the Materials Project"}, {"formula": "C", "share_of_atoms": 0.304}, {"formula": "NH3·H2O", "space_group": "Pbca", "share_of_atoms": 0.25, "formation_energy_eV_per_atom": -0.675}], "energy_above_that_mixture_meV_per_atom": 106}, "structure": {"cell": {"a": 4.864, "b": 9.695, "c": 10.447, "alpha": 82.12, "beta": 83.92, "gamma": 77.49}, "sites": [["C", "2i", 0.0063, 0.2022, 0.3012], ["C", "2i", 0.0355, 0.8138, 0.9329], ["C", "2i", 0.0734, 0.1717, 0.5331], ["C", "2i", 0.1435, 0.2221, 0.1638], ["C", "2i", 0.1881, 0.3751, 0.1322], ["C", "2i", 0.2518, 0.2241, 0.6172], ["C", "2i", 0.2867, 0.3647, 0.5972], ["C", "2i", 0.382, 0.1327, 0.7181], ["C", "2i", 0.4256, 0.6783, 0.2216], ["C", "2i", 0.4451, 0.4138, 0.6776], ["C", "2i", 0.4568, 0.819, 0.2018], ["H", "2i", 0.0116, 0.5488, 0.8545], ["H", "2i", 0.0731, 0.9218, 0.9089], ["H", "2i", 0.0701, 0.1954, 0.9697], ["H", "2i", 0.0717, 0.0598, 0.5661], ["H", "2i", 0.1454, 0.7697, 0.4585], ["H", "2i", 0.1906, 0.436, 0.5175], ["H", "2i", 0.2407, 0.7408, 0.933], ["H", "2i", 0.2718, 0.3932, 0.0314], ["H", "2i", 0.3375, 0.3951, 0.1946], ["H", "2i", 0.2984, 0.6409, 0.16], ["H", "2i", 0.3521, 0.1512, 0.1607], ["H", "2i", 0.3855, 0.1879, 0.3747], ["H", "2i", 0.3559, 0.0231, 0.733], ["H", "2i", 0.3551, 0.8912, 0.1238], ["H", "2i", 0.4657, 0.5242, 0.6613], ["O", "2i", 0.2492, 0.7983, 0.678], ["N", "2i", 0.1761, 0.1891, 0.397]], "relaxed_in": "r²SCAN+rVV10", "before_relaxation": {"source": "a measured one from the Crystallography Open Database", "space_group": "P-1", "cell": {"a": 4.87, "b": 10.082, "c": 10.611, "alpha": 82.28, "beta": 84.94, "gamma": 78.26}, "sites": [["C", "2i", 0.0054, 0.2004, 0.3042], ["C", "2i", 0.0266, 0.8218, 0.9264], ["C", "2i", 0.075, 0.1694, 0.533], ["C", "2i", 0.1405, 0.2214, 0.1696], ["C", "2i", 0.1689, 0.3704, 0.1375], ["C", "2i", 0.251, 0.223, 0.6165], ["C", "2i", 0.2822, 0.3586, 0.5966], ["C", "2i", 0.3813, 0.1382, 0.717], ["C", "2i", 0.4324, 0.6772, 0.2241], ["C", "2i", 0.4384, 0.4083, 0.6757], ["C", "2i", 0.4605, 0.8122, 0.2039], ["H", "2i", 0.0172, 0.5706, 0.856], ["H", "2i", 0.0432, 0.9173, 0.9021], ["H", "2i", 0.0699, 0.1879, 0.9888], ["H", "2i", 0.0799, 0.0713, 0.5612], ["H", "2i", 0.1225, 0.7819, 0.4574], ["H", "2i", 0.195, 0.4178, 0.5279], ["H", "2i", 0.2145, 0.7639, 0.9278], ["H", "2i", 0.2523, 0.3846, 0.0504], ["H", "2i", 0.2899, 0.3928, 0.1973], ["H", "2i", 0.3251, 0.6433, 0.1696], ["H", "2i", 0.3332, 0.1633, 0.1676], ["H", "2i", 0.349, 0.1871, 0.3808], ["H", "2i", 0.3622, 0.0453, 0.7319], ["H", "2i", 0.3714, 0.8714, 0.1356], ["H", "2i", 0.4571, 0.5012, 0.6613], ["O", "2i", 0.2485, 0.8011, 0.6772], ["N", "2i", 0.1742, 0.1867, 0.3991]]}}, "measured": ["Measured at 100 K: a = 4.870 Å, b = 10.082 Å, c = 10.611 Å, α = 82.28°, β = 84.94° and γ = 78.26° (Ueki and Soloshonok, Organic letters, 2009; COD 1503848). The relaxed volume is 5.9% smaller. In the measured cell, the relaxed fractional coordinates put every atom but H within 0.12 Å of its measured place, and every H within 0.25 Å. A measured place of H is often rough, above all where it was found with X-rays, which hardly see H and put it too near the atom that it is bonded to."], "notes_on_the_results": {"notes": ["DFT reaches this structure both by itself and after a learned potential has taken the relaxation's first steps. No distortion of lower symmetry was looked for, except any that an order of spins or orbitals brings, so the crystal may be unstable against one.", "Its volume ends 6% smaller than in the measured structure from which it began. The calculation leaves out thermal and zero-point expansion.", "The strongest bonds, judged by their lengths, form separate C₁₁H₁₅ON groups, and the shortest contact between those is H–O at 1.83 Å. Between atoms other than H it is O–N at 2.85 Å.", "No moments survive from a start with parallel spins.", "The band gap is indirect, from a point near k = (0.42, 0.26, 0.06) to the zone-boundary point k = (0, 0.5, 0). The least direct gap lies at the zone-boundary point k = (0, 0.5, 0). Here k is in the reciprocal axes of the conventional cell."]}, "run_times": {"relaxation_and_ground_state": ["The learned potential PET-MAD, first guess at the structure, which DFT may not use (56 atoms): 38 s on 4 vCPUs (AMD EPYC).", "r²SCAN+rVV10 single point, 2 runs (56 atoms, 20 k-points, spin-polarised): 10 to 12 s each on 16 vCPUs (AMD EPYC).", "r²SCAN+rVV10 relaxation, 5 runs (56 atoms): from 10 s (20 k-points, 2 steps) to 41 s (20 k-points, 16 steps) on 16 vCPUs (AMD EPYC), summing to 1.9 min.", "r²SCAN+rVV10 single point with band energies, 3 runs (56 atoms, 20 k-points): from 8 s (bands at 30 k-points) to 10 s (bands at 68 k-points) on 16 vCPUs (AMD EPYC), summing to 27 s.", "Together these used 46 vCPU-minutes."]}}